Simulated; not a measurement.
{"material": "amorphous SiO₂/largely crystalline HfO₂ with an oxide layer of 50% Hg and 50% Yb", "family": "dipole layers between amorphous silica and largely crystalline hafnia", "design": {"dopant": "Yb", "codopant": "Hg", "share": 50}, "added_cations_1e14_per_cm2": {"Hg": 3.63, "Yb": 3.63}, "method": "Learned potentials made this structure. NEP89 quenched the two films, and PET-MAD relaxed them, and then, with every mass set to 25 u, melted the middle of the stack at 5000 K, held it at 3200 K for 4.5 ps, cooled it to 1400 K in 9 ps and then to 100 K, and relaxed it. r²SCAN in VASP at 420 eV (PAW, Γ point, dipole correction) then relaxed it for up to 12 steps, towards 0.12 eV/Å. Atoms tagged 0 stayed where the potentials put them, and those tagged 2 moved as one body. A threshold shift is the vacuum step of a blank, which is the same stack with a layer of HfO₂, less this stack's. The learned potential is poor for open 4f shells, so it melted Lu in place of Yb, and only the DFT relaxation tells the two apart. There Yb is trivalent, with its 4f electrons held in the core, so their levels are left out of the gap. Our DFT code has no PAW file of Eu, Gd or Yb with 4f in the core, so VASP calculated these cells. The undoped ones are our DFT code's.", "check_against_measurements": "This method missed its check: for six elements, differences between mean shifts were 0.32 V off, where 0.25 was allowed and predicting no change gives 0.44. That supports a large change's direction, and not its size. The other quantities are unchecked. No measured shift was compared for Hg. No measured shift was compared for Yb.", "limits": "There is no silicon channel, gate metal or fixed charge, and the layer was put at the interface by hand. The potentials have no explicit long-range electrostatics. PET-MAD's energies favour large dipoles more than r²SCAN's do, so it probably exaggerates differences between layers. The slab's free faces can set its gap. The melt's height is fixed by an assumed volume for each oxide, which the added thickness mostly repeats.", "note": "This is one small glass. Its step scatters from glass to glass by 0.6 to 1.2 V, depending on the layer, so only the mean of many is a prediction. A state's shares are of its weight inside VASP's PAW spheres, and another division would give other shares.", "zero_of_the_shifts": "The blank only adds HfO₂ to HfO₂, which should shift nothing, yet its vacuum step lies 0.26 ± 0.05 V from that of the stack with no layer, for an unknown cause. So the zero of these shifts is unsure by about that much, and those from the blank were mostly more negative than the measured ones.", "r2SCAN": {"vacuum_step_hafnia_less_silica_eV": -0.314, "slab_gap_eV": 2.292, "highest_filled_state_shares": {"O": 0.94, "Si": 0.0, "Hf": 0.06, "Hg": 0.0, "Yb": 0.0}, "lowest_empty_state_shares": {"O": 0.41, "Si": 0.02, "Hf": 0.06, "Hg": 0.45, "Yb": 0.06}, "threshold_shift_V": -1.54, "largest_force_left_eV_per_angstrom": 0.213, "dopants": {"Hg": {"effective_coordination_number": 2.37, "oxygen_bond_angstrom": 2.117, "share_of_its_oxygens_on_Si": 0.25, "share_of_its_oxygens_on_Hf": 0.62}, "Yb": {"effective_coordination_number": 4.93, "oxygen_bond_angstrom": 2.193, "share_of_its_oxygens_on_Si": 0.67, "share_of_its_oxygens_on_Hf": 0.52}}, "Si_O_Si_bridges": 41, "oxygens_on_one_Si": 15, "O_O_bonds": 0}, "structure_from_the_learned_potentials": {"cell_angstrom": [10.5, 10.5, 29.0], "elements": "O O O O O O O O O O Si O O Si O Si O Si Si Si O O Si O Si Si O O O O O O O O O Si Si Si Si O O O O Si Si Si Si O O O O O O Si O Si Si Si O Si Si O O O Si O O O O O O O Hf O O Hf O O O Hf Hf O Hf O Hf Hf Hf Hf O Hf O O Hf O O O Hf Hf Hf O O O O O O O O O O O O Hf Hf O Hf Hf O O O Hf O O Hf O O O O O Hf O O O O O O Hf O O Hf O O O O Hf O Hg Hg Yb O O O O O Yb Hg Yb Yb O O O Hg O", "tags": "000000101001100110010111001110000001011111110011010100101011101010111111111211222211112211212122112222211112221211221211111121212122122122112222111111111111111111", "positions_angstrom": [[5.554, 1.892, 6.264], [6.562, 4.452, 5.756], [10.26, 9.547, 7.702], [0.335, 1.472, 8.82], [4.855, 10.169, 7.629], [3.696, 0.195, 5.288], [0.633, 4.349, 19.198], [0.95, 10.071, 5.375], [1.969, 8.689, 12.007], [6.982, 8.707, 7.73], [5.445, 3.518, 6.559], [9.898, 8.176, 11.66], [5.011, 2.715, 11.064], [2.313, 3.588, 6.192], [0.058, 5.784, 7.967], [4.294, 6.398, 9.549], [1.923, 5.771, 12.504], [0.138, 5.9, 6.353], [1.889, 1.726, 8.424], [3.481, 6.334, 12.488], [4.656, 7.613, 8.534], [2.878, 5.737, 8.936], [8.876, 8.877, 12.716], [7.495, 3.813, 10.156], [2.177, 0.62, 5.748], [10.296, 10.442, 9.03], [6.908, 3.044, 12.725], [4.262, 0.072, 11.343], [7.171, 1.324, 10.726], [8.821, 9.131, 5.671], [3.919, 3.954, 6.101], [5.776, 3.847, 8.148], [0.394, 7.495, 6.003], [2.238, 0.575, 7.357], [6.264, 9.827, 5.488], [4.45, 4.601, 16.661], [7.304, 8.705, 6.116], [3.785, 1.558, 11.051], [1.226, 5.892, 9.188], [9.904, 5.069, 12.639], [8.776, 10.303, 9.583], [5.744, 5.65, 9.728], [3.907, 6.92, 11.041], [0.801, 4.707, 11.92], [7.601, 5.665, 6.199], [6.919, 4.729, 8.952], [7.444, 10.262, 10.485], [3.573, 7.535, 13.647], [7.612, 5.646, 7.821], [8.175, 5.378, 15.486], [9.173, 5.46, 5.752], [7.657, 9.57, 11.926], [2.057, 3.175, 7.74], [10.387, 9.056, 6.159], [0.789, 9.892, 10.145], [5.102, 0.3, 6.145], [0.405, 9.973, 14.48], [5.566, 8.991, 8.494], [2.858, 1.742, 9.742], [0.837, 8.488, 10.944], [6.657, 2.763, 11.116], [7.103, 7.134, 5.662], [4.408, 5.098, 12.88], [1.957, 2.213, 5.326], [1.597, 2.217, 13.575], [1.336, 4.87, 5.842], [6.148, 9.517, 9.893], [9.648, 10.115, 13.475], [0.774, 4.794, 10.298], [8.398, 7.8, 13.777], [3.138, 1.922, 12.55], [5.716, 5.21, 17.509], [3.627, 1.806, 16.433], [4.396, 4.424, 19.948], [8.23, 7.385, 20.046], [1.345, 7.164, 22.179], [1.596, 1.813, 20.036], [10.259, 0.333, 18.552], [8.345, 5.799, 23.655], [10.095, 4.499, 23.284], [4.848, 1.915, 22.182], [4.848, 5.796, 23.652], [1.056, 9.507, 17.71], [7.583, 10.22, 18.774], [8.75, 0.387, 17.17], [9.948, 6.424, 19.318], [6.593, 9.748, 23.281], [6.598, 4.503, 23.282], [7.33, 1.742, 17.116], [6.5, 1.509, 19.137], [6.594, 8.276, 21.89], [3.857, 5.736, 15.696], [1.344, 1.914, 22.184], [3.286, 3.684, 17.405], [1.344, 8.604, 23.704], [8.343, 0.546, 23.659], [6.06, 5.171, 19.623], [3.296, 0.669, 19.48], [10.093, 9.75, 23.282], [3.096, 3.025, 21.898], [10.095, 3.026, 21.896], [8.342, 8.605, 23.702], [4.849, 3.356, 23.709], [8.578, 5.348, 18.382], [9.704, 2.67, 17.371], [2.286, 0.846, 17.53], [5.125, 3.38, 15.712], [4.842, 0.546, 23.654], [10.095, 8.275, 21.892], [3.095, 8.277, 21.892], [5.897, 8.118, 17.769], [8.345, 7.164, 22.177], [2.509, 5.108, 19.676], [7.821, 9.472, 16.067], [4.844, 7.164, 22.178], [3.096, 4.499, 23.284], [10.499, 10.378, 16.007], [1.346, 5.795, 23.653], [8.479, 1.959, 20.036], [10.288, 2.351, 19.323], [3.134, 6.281, 18.258], [0.087, 2.446, 14.42], [2.469, 7.109, 15.363], [4.317, 0.512, 14.875], [8.346, 3.356, 23.709], [4.833, 1.108, 17.846], [10.092, 5.747, 21.697], [1.349, 6.735, 20.126], [8.345, 1.913, 22.184], [6.773, 3.446, 18.985], [1.344, 3.353, 23.712], [3.088, 0.498, 21.698], [2.814, 8.513, 16.743], [3.095, 5.748, 21.698], [10.091, 0.497, 21.699], [3.917, 8.069, 18.502], [4.845, 8.604, 23.705], [6.592, 0.498, 21.698], [6.644, 8.688, 19.619], [4.799, 1.827, 20.167], [1.342, 0.545, 23.656], [6.597, 5.748, 21.694], [6.598, 3.026, 21.895], [3.094, 9.751, 23.282], [10.435, 7.881, 18.019], [7.266, 7.134, 16.343], [6.039, 10.194, 15.53], [7.722, 3.928, 17.087], [1.14, 3.166, 12.288], [4.873, 9.662, 19.662], [0.931, 5.854, 15.54], [1.005, 8.469, 14.609], [1.05, 7.362, 9.811], [3.34, 9.783, 13.014], [8.846, 2.81, 13.462], [4.661, 3.252, 13.57], [9.68, 6.27, 14.307], [1.562, 0.487, 13.817], [5.146, 7.1, 20.004], [2.606, 2.802, 14.754], [0.715, 3.898, 16.4], [2.4, 9.304, 19.204]]}, "structure_after_r2SCAN": {"cell_angstrom": [10.5, 10.5, 29.0], "elements": "O O O O O O O O O O Si O O Si O Si O Si Si Si O O Si O Si Si O O O O O O O O O Si Si Si Si O O O O Si Si Si Si O O O O O O Si O Si Si Si O Si Si O O O Si O O O O O O O Hf O O Hf O O O Hf Hf O Hf O Hf Hf Hf Hf O Hf O O Hf O O O Hf Hf Hf O O O O O O O O O O O O Hf Hf O Hf Hf O O O Hf O O Hf O O O O O Hf O O O O O O Hf O O Hf O O O O Hf O Hg Hg Yb O O O O O Yb Hg Yb Yb O O O Hg O", "tags": "000000101001100110010111001110000001011111110011010100101011101010111111111211222211112211212122112222211112221211221211111121212122122122112222111111111111111111", "positions_angstrom": [[5.554, 1.892, 6.264], [6.562, 4.452, 5.756], [10.26, 9.547, 7.702], [0.335, 1.472, 8.82], [4.855, 10.169, 7.629], [3.696, 0.195, 5.288], [0.93, 4.43, 19.104], [0.95, 10.071, 5.375], [2.061, 8.77, 11.978], [6.982, 8.707, 7.73], [5.445, 3.518, 6.559], [9.99, 8.151, 11.733], [5.035, 2.705, 11.066], [2.313, 3.588, 6.192], [0.058, 5.784, 7.967], [4.3, 6.394, 9.545], [1.897, 5.875, 12.473], [0.138, 5.9, 6.353], [1.889, 1.726, 8.424], [3.495, 6.333, 12.483], [4.656, 7.613, 8.534], [2.885, 5.735, 8.929], [8.935, 8.882, 12.752], [7.513, 3.809, 10.136], [2.177, 0.62, 5.748], [10.296, 10.442, 9.03], [6.964, 3.039, 12.692], [4.355, 0.053, 11.234], [7.17, 1.312, 10.683], [8.821, 9.131, 5.671], [3.919, 3.954, 6.101], [5.776, 3.847, 8.148], [0.394, 7.495, 6.003], [2.238, 0.575, 7.357], [6.264, 9.827, 5.488], [4.76, 4.69, 16.592], [7.304, 8.705, 6.116], [3.827, 1.531, 11.005], [1.232, 5.888, 9.195], [9.975, 5.017, 12.68], [8.778, 10.301, 9.562], [5.752, 5.647, 9.726], [3.936, 6.91, 11.037], [0.866, 4.7, 11.929], [7.601, 5.665, 6.199], [6.919, 4.729, 8.952], [7.467, 10.25, 10.487], [3.646, 7.549, 13.615], [7.612, 5.646, 7.821], [8.675, 5.53, 15.601], [9.173, 5.46, 5.752], [7.742, 9.596, 11.936], [2.057, 3.175, 7.74], [10.387, 9.056, 6.159], [0.781, 9.887, 10.145], [5.102, 0.3, 6.145], [0.539, 9.884, 14.483], [5.566, 8.991, 8.494], [2.873, 1.736, 9.724], [0.897, 8.497, 10.961], [6.686, 2.754, 11.099], [7.103, 7.134, 5.662], [4.327, 5.032, 12.874], [1.957, 2.213, 5.326], [1.691, 2.153, 13.577], [1.336, 4.87, 5.842], [6.196, 9.471, 9.892], [9.759, 10.084, 13.51], [0.801, 4.777, 10.302], [8.454, 7.777, 13.784], [3.181, 1.777, 12.52], [6.051, 5.287, 17.408], [3.838, 1.913, 16.409], [4.727, 4.57, 19.864], [8.546, 7.487, 19.96], [1.65, 7.253, 22.07], [1.907, 1.914, 19.961], [10.545, 0.4, 18.527], [8.65, 5.888, 23.546], [10.4, 4.588, 23.175], [5.153, 2.004, 22.073], [5.153, 5.885, 23.542], [1.312, 9.536, 17.736], [7.879, 10.306, 18.69], [9.036, 0.488, 17.125], [10.253, 6.417, 19.31], [6.898, 9.837, 23.172], [6.903, 4.592, 23.173], [7.62, 1.837, 17.007], [6.748, 1.563, 19.023], [6.899, 8.364, 21.78], [4.172, 5.872, 15.676], [1.65, 2.002, 22.074], [3.596, 3.79, 17.368], [1.649, 8.693, 23.595], [8.648, 0.635, 23.549], [6.432, 5.248, 19.536], [3.58, 0.736, 19.406], [10.398, 9.839, 23.173], [3.401, 3.114, 21.788], [10.401, 3.114, 21.787], [8.647, 8.694, 23.592], [5.154, 3.445, 23.599], [8.758, 5.298, 18.579], [9.998, 2.705, 17.35], [2.541, 0.914, 17.497], [5.324, 3.464, 15.597], [5.147, 0.635, 23.545], [10.4, 8.364, 21.783], [3.4, 8.366, 21.783], [6.211, 8.25, 17.665], [8.65, 7.252, 22.068], [2.847, 5.18, 19.57], [8.098, 9.655, 15.959], [5.149, 7.253, 22.068], [3.402, 4.588, 23.175], [10.756, 10.312, 16.026], [1.651, 5.884, 23.543], [8.742, 2.063, 19.939], [10.581, 2.394, 19.299], [3.416, 6.413, 18.178], [0.159, 2.312, 14.349], [2.716, 7.136, 15.396], [4.572, 0.732, 14.743], [8.651, 3.445, 23.599], [5.096, 1.179, 17.738], [10.398, 5.836, 21.587], [1.653, 6.779, 20.05], [8.65, 2.002, 22.074], [6.942, 3.474, 18.855], [1.65, 3.442, 23.602], [3.393, 0.587, 21.588], [3.05, 8.632, 16.664], [3.4, 5.837, 21.588], [10.396, 0.586, 21.589], [4.245, 8.174, 18.401], [5.15, 8.693, 23.596], [6.898, 0.587, 21.588], [6.958, 8.772, 19.543], [5.073, 1.897, 20.068], [1.647, 0.634, 23.547], [6.902, 5.837, 21.585], [6.903, 3.115, 21.785], [3.399, 9.84, 23.173], [10.734, 7.873, 17.987], [7.611, 7.246, 16.331], [6.317, 10.415, 15.406], [8.034, 4.004, 17.067], [1.324, 3.204, 12.325], [5.191, 9.753, 19.557], [1.263, 5.802, 15.464], [1.023, 8.322, 14.582], [1.073, 7.355, 9.834], [3.485, 9.827, 12.972], [8.928, 2.808, 13.407], [4.72, 3.177, 13.536], [10.024, 6.432, 14.237], [1.706, 0.396, 13.852], [5.483, 7.194, 19.883], [2.722, 2.756, 14.736], [0.859, 3.987, 16.379], [2.717, 9.361, 19.145]]}, "run_times": ["melt and quench of 2 cells with the learned potential PET-MAD, 64 runs (162 atoms): 2,066 to 5,110 s each on 4 vCPUs (AMD EPYC, Intel Xeon).", "r²SCAN relaxation in VASP, 114 runs (162 atoms): 1,235 to 19,064 s each on 16 vCPUs (AMD EPYC, Intel Xeon).", "HSE06 single point in VASP, 3 runs (162 atoms): 1,603 to 1,974 s each on 16 vCPUs (AMD EPYC)."]}